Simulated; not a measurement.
{"formula": "Zr6PdGe2", "space_group": "P-62m", "property": "optical response and colour of a metal", "method": {"name": "r²SCAN", "program": "dft", "known_error": "In our tests on 21 metals, its reflectance near 633 nm missed the measured one by 4 percentage points in the median, but by 19 to 28 in copper, TiN and AuAl₂, and in an earlier test by 38 in VN."}, "notes": ["The spectrum is that of independent particles, without local fields or spin–orbit coupling. The free electrons' damping isn't calculated, but taken as 0.1 eV. The transitions between bands are smeared by 0.1 eV, and their lifetimes, which would smooth peaks and dips, are left out.", "A reflectance is a flat surface's at normal incidence, and the colour is that of its mirror reflection in daylight. They and ε are means over polarisations. The film is free-standing and has that mean ε, and the sunlight is AM1.5G. The sphere is far smaller than the wavelength, and a value for a range is a mean over photon energy.", "The lowest plasmon is taken as the first energy at which ε₁ rises through zero with an ε₂ under 2, or under 5 if that zero is sharp. The strongest peak of energy loss can lie far higher. Over 8 eV ε₁ often grazes zero, so the plasmon can be many eV wide, and another zero could have counted. Its energy hasn't been tested against measurement."], "structure": {"cell": {"a": 7.634, "c": 3.629}, "sites": [["Zr", "3f", 0.4112, 0, 0], ["Zr", "3g", 0.7379, 0, 0.5], ["Pd", "1a", 0, 0, 0], ["Ge", "2d", "1/3", "2/3", 0.5]], "relaxed_in": "r²SCAN", "starting_structure": "a guess, made by putting other elements into a known structure and scaling its cell"}, "values": {"unscreened_plasma_energy_of_free_electrons_eV": 3.06, "least_unscreened_plasma_energy_over_polarisations_eV": 2.12, "polarisation_of_plasmon_and_onset": "along c", "lowest_plasmon_eV": 16.04, "interband_onset_eV": null, "reflectance_percent": {"450 nm": 51, "550 nm": 56, "633 nm": 56, "650 nm": 58}, "permittivity_at_633_nm": {"ε1": -0.52, "ε2": 21}, "interband_ε2": {"0.5 eV": 80, "0.75 eV": 41, "1 eV": 28, "1.25 eV": 29, "1.5 eV": 29, "2 eV": 20, "3 eV": 12, "5 eV": 10}, "plasmonic_quality_−ε1/ε2_at_633_nm": 0.03, "colour_CIELAB": {"L*": 79, "a*": -2, "b*": 5, "C*": 5}, "sunlight_absorbed_by_an_opaque_piece_percent": 42, "daylight_through_a_10_nm_film_percent": 22, "width_of_hyperbolic_range_eV": 0.0, "absorption_of_a_small_sphere_in_water_um2_per_um3": {"400 to 700 nm": 16, "700 to 1350 nm": 4.7}, "mean_interband_ε2_from_800_to_2500_nm": 37}, "ground_state": {"method": "r²SCAN", "program": "dft", "energy_above_hull_meV_per_atom": 71, "magnetic_order": "none"}, "notes_on_the_results": {"notes": ["The free electrons' plasma energy is 3.06 eV (2.1 across c and 4.4 along c). The plasmon is given for light polarised along c, where the crystal conducts best. That polarisation's ε₁ first rises through zero at 1.30 eV, but with an ε₂ of 28 that is too damped to count as a plasmon. The lowest zero that is sharp, or has little loss, is the plasmon at 16.04 eV.", "For light polarised along c, the ε₂ of the transitions between bands is already over 1 at 0.3 eV, the lowest energy that is looked at, so no onset is given. A clear window, in which it stays under 1 just above the plasmon, is looked for only where the plasmon lies under 5 eV.", "At 633 nm, by axis, ε is 2.6 + 22i across c and −6.7 + 17i along c. Depending on the polarisation, it reflects 54% across c and 60% along c, a contrast of 6 points.", "The absorption of a small sphere of it in water has no strong, clear peak between 0.5 and 5 eV, but rises to 50 μm² per μm³ by 5 eV. The sphere's plasmon needs ε₁ near −3.5 and a small ε₂.", "From 1.47 eV to 2.41 eV, ε₁ is negative for one polarisation and positive for another, and that is the widest of several such stretches. But to count as hyperbolic it has to be larger in size than ε₂ in both, and no such range is 0.05 eV wide. Within that stretch it comes nearest at 1.68 eV, where ε is 3.5 + 25i across c and −6.3 + 33i along c."]}, "run_times": {"this_property": ["r²SCAN single point with independent-particle optics (9 atoms, 432 k-points, 149 bands, k·p interpolation between the k-points): 1.8 min on 4 vCPUs (AMD EPYC)."]}}